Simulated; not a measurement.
{"formula": "Tl2SrMgCl6", "space_group": "R-3", "property": "band gap", "method": {"name": "HSE06, without phonons or spin–orbit coupling, but for the values that name the coupling", "program": "dft", "known_error": "In our tests on ten halides of Tl or Pb, HSE06 without spin–orbit coupling missed the measured gap by 0.3 eV on average, either way."}, "notes": ["The change that spin–orbit coupling makes to the gap is from HSE06 made self-consistent with it.", "In our tests on five halides of Tl or Pb, HSE06's gap with the coupling was 0.4 to 1.0 eV narrower than the measured one.", "Coordinates of k are in the reciprocal axes of the conventional cell."], "values": {"band_gap_eV": 5.27, "gap_type": "direct", "valence_top_at": "zone-boundary point k = (0, 0, 1.5)", "conduction_bottom_at": "zone-boundary point k = (0, 0, 1.5)", "least_direct_gap_eV": 5.27, "band_gap_with_spin_orbit_eV": 4.96, "least_direct_gap_with_spin_orbit_eV": 4.96}, "structure": {"cell": {"a": 7.505, "c": 17.266}, "sites": [["Tl", "6c", 0, 0, 0.2644], ["Sr", "3a", 0, 0, 0], ["Mg", "3b", 0, 0, 0.5], ["Cl", "18f", 0.032, 0.4393, 0.2493]], "relaxed_in": "r²SCAN+rVV10", "starting_structure": "a calculated one from the Alexandria database"}, "ground_state": {"method": "r²SCAN+rVV10", "program": "dft", "energy_above_hull_meV_per_atom": 42, "band_gap_eV": 4.63, "band_gap_with_spin_orbit_eV": 4.3, "magnetic_order": "none"}, "run_times": {"this_property": ["HSE06 single point with band energies, 2 runs (10 atoms): 16 s (3×3×3 k-mesh, bands at 4 k-points) and 16 s (16 k-points, bands at 2 k-points) on 16 vCPUs (Intel Xeon).", "HSE06+SOC single point with band energies (10 atoms, 16 k-points, bands at 2 k-points): 1.8 min on 16 vCPUs (Intel Xeon).", "Together these used 37 vCPU-minutes."]}}